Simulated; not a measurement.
{"series": "surface segregation, as the crystal changes (dopant: As; face: (111)-2×2 with adatoms; cover: none)", "what_changes": "the crystal", "about": "These values are gathered from the members' own records, and the series may have further members that aren't given here. A pair of members is compared in the methods that have both. The methods disagree on it if two put it in opposite orders, each by more than any stated margin, and it's otherwise too close to tell if one is within that margin. Signs are counted likewise. A percentage is null where the mean size is within the margin. Agreement between methods doesn't show that they're right.", "quantities": [{"quantity": "the segregation energy from a deep layer to the lowest site in the outermost layer of the atoms that it replaces, with any cover left in place, in eV", "methods_and_checks": ["Plane-wave PAW DFT on slabs in the DFT code, with no zero-point terms. The structures were relaxed with r²SCAN+rVV10, and any other method is a single point on those. This sort of step missed our check against measurements. Against 6 measured segregation enthalpies on Si(001) and Ge(001), r²SCAN+rVV10 was off by 0.29 eV on average (53% of their mean size), and too low in 4. On the same structures the error was 0.30 eV (53%) in HSE06-D3(BJ), 0.26 eV (47%) in rev-vdW-DF2, 0.28 eV (51%) in RPBE. Of 9 differences over 0.3 eV between those cases, r²SCAN+rVV10 had the right sign in 8, and was off by 0.39 eV (72%) on average. The references are all one laboratory's, from growth that may not have reached equilibrium, and no compound was checked. RPBE has no dispersion term, so can put a state that dispersion binds, as it does a large adsorbed molecule, far too high. The methods' agreement is therefore also counted without it. "], "members": [{"member": "Ge", "note": "Its own record lists a doubt.", "r²SCAN+rVV10": -0.45, "HSE06-D3(BJ)": -0.38, "rev-vdW-DF2": -0.34, "RPBE": -0.34}, {"member": "Si", "note": "Its own record lists a doubt. Its deep reference's carrier lies at the surface, so the value depends on that depth.", "r²SCAN+rVV10": -0.74, "HSE06-D3(BJ)": -0.68, "rev-vdW-DF2": -0.8, "RPBE": -0.81}], "agreement": {"margin": 0.03, "all methods but RPBE": {"on_each_member's_sign": {"agree": 2, "disagree": 0}, "on_each_pair's_order": {"agree": 1, "disagree": 0}}, "all methods": {"on_each_member's_sign": {"agree": 2, "disagree": 0}, "on_each_pair's_order": {"agree": 1, "disagree": 0}}, "HSE06-D3(BJ) against r²SCAN+rVV10": {"on_each_member's_sign": {"agree": 2, "disagree": 0}, "on_each_pair's_order": {"agree": 1, "disagree": 0}, "mean_difference": 0.065, "mean_absolute_difference_as_percent_of_the_mean_size": 10.9, "mean_absolute_difference_in_changes_between_members_as_percent_of_their_mean_size": 3.4}, "rev-vdW-DF2 against r²SCAN+rVV10": {"on_each_member's_sign": {"agree": 2, "disagree": 0}, "on_each_pair's_order": {"agree": 1, "disagree": 0}, "mean_difference": 0.025, "mean_absolute_difference_as_percent_of_the_mean_size": 14.3, "mean_absolute_difference_in_changes_between_members_as_percent_of_their_mean_size": 58.6}, "RPBE against r²SCAN+rVV10": {"on_each_member's_sign": {"agree": 2, "disagree": 0}, "on_each_pair's_order": {"agree": 1, "disagree": 0}, "mean_difference": 0.02, "mean_absolute_difference_as_percent_of_the_mean_size": 15.1, "mean_absolute_difference_in_changes_between_members_as_percent_of_their_mean_size": 62.1}}}, {"quantity": "the segregation energy from a deep layer to the lowest site in the second outermost layer of the atoms that it replaces, with any cover left in place, in eV", "methods_and_checks": ["Plane-wave PAW DFT on slabs in the DFT code, with no zero-point terms. The structures were relaxed with r²SCAN+rVV10, and any other method is a single point on those. This sort of step missed our check against measurements. Against 6 measured segregation enthalpies on Si(001) and Ge(001), r²SCAN+rVV10 was off by 0.29 eV on average (53% of their mean size), and too low in 4. On the same structures the error was 0.30 eV (53%) in HSE06-D3(BJ), 0.26 eV (47%) in rev-vdW-DF2, 0.28 eV (51%) in RPBE. Of 9 differences over 0.3 eV between those cases, r²SCAN+rVV10 had the right sign in 8, and was off by 0.39 eV (72%) on average. The references are all one laboratory's, from growth that may not have reached equilibrium, and no compound was checked. RPBE has no dispersion term, so can put a state that dispersion binds, as it does a large adsorbed molecule, far too high. The methods' agreement is therefore also counted without it. "], "members": [{"member": "Ge", "note": "Its own record lists a doubt.", "r²SCAN+rVV10": -1.05, "HSE06-D3(BJ)": -0.98, "rev-vdW-DF2": -0.83, "RPBE": -0.87}, {"member": "Si", "note": "Its own record lists a doubt. Its deep reference's carrier lies at the surface, so the value depends on that depth.", "r²SCAN+rVV10": -1.44, "HSE06-D3(BJ)": -1.33, "rev-vdW-DF2": -1.34, "RPBE": -1.39}], "agreement": {"margin": 0.03, "all methods but RPBE": {"on_each_member's_sign": {"agree": 2, "disagree": 0}, "on_each_pair's_order": {"agree": 1, "disagree": 0}}, "all methods": {"on_each_member's_sign": {"agree": 2, "disagree": 0}, "on_each_pair's_order": {"agree": 1, "disagree": 0}}, "HSE06-D3(BJ) against r²SCAN+rVV10": {"on_each_member's_sign": {"agree": 2, "disagree": 0}, "on_each_pair's_order": {"agree": 1, "disagree": 0}, "mean_difference": 0.09, "mean_absolute_difference_as_percent_of_the_mean_size": 7.2, "mean_absolute_difference_in_changes_between_members_as_percent_of_their_mean_size": 10.3}, "rev-vdW-DF2 against r²SCAN+rVV10": {"on_each_member's_sign": {"agree": 2, "disagree": 0}, "on_each_pair's_order": {"agree": 1, "disagree": 0}, "mean_difference": 0.16, "mean_absolute_difference_as_percent_of_the_mean_size": 12.9, "mean_absolute_difference_in_changes_between_members_as_percent_of_their_mean_size": 30.8}, "RPBE against r²SCAN+rVV10": {"on_each_member's_sign": {"agree": 2, "disagree": 0}, "on_each_pair's_order": {"agree": 1, "disagree": 0}, "mean_difference": 0.115, "mean_absolute_difference_as_percent_of_the_mean_size": 9.2, "mean_absolute_difference_in_changes_between_members_as_percent_of_their_mean_size": 33.3}}}]}